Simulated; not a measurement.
{"formula": "MnCrSnO6", "space_group": "P4_2nm", "property": "phonon spectrum", "method": {"name": "harmonic phonons by finite displacements in r²SCAN+U", "program": "The DFT code for the forces and phonopy 4.13 for the interpolation, with our own scripts for the force constants and sums", "known_error": "In our tests of r²SCAN on magnetic insulators, mostly with a U, the highest optical frequency at Γ, without any longitudinal shift, was typically 1% from the measured one and at worst 35% (17 crystals), and the entropy, which lacks the spins' part, up to 22% too low (4)."}, "notes": ["The force constants are from frozen waves at 6 distinct wavevectors, on a superlattice that is at least 9 Å across.", "The LO–TO splitting is from Born charges and ε∞ found by perturbation theory with PBEsol+U, on the crystal as relaxed in PBEsol+U, with a U of 2.8 eV on Cr and 3.9 eV on Mn, so the longitudinal modes and the highest frequency are less sure than the rest.", "On a superlattice under 10 Å across the displacements may be off by 5% or more, since it has few of the long waves on which they rest.", "The sums over the modes are given whether or not the crystal survives to each temperature, and leave out anharmonicity, thermal expansion and the spins' part.", "An instability between the calculated wavevectors could be missed, as could a weak one to a uniform strain.", "The Debye temperature is that of a Debye spectrum with the same mean frequency, and can lie far from the usual one, which rests on the sound waves.", "The dispersion's lines are in the reciprocal axes of the conventional cell, and run from Γ up to the wave that doubles the primitive cell. A point with * is interpolated, which is least sure for the lowest branches, and can make a real mode imaginary. At ζ = 0 the longitudinal modes have their shift for that direction. On a superlattice under 10 Å across, a low mode with * can be off by half or more, as one was in our test of HfVGe.", "The values leave out spin–orbit coupling.", "The remaining notes are on the crystal's structure and ground state.", "In our tests on oxides, the gap in r²SCAN with a U missed measured ones by 0.5 eV on average, and was about as often too wide as too narrow.", "r²SCAN+U can choose the wrong magnetic order, or give one to a crystal that really has none."], "values": {"has_imaginary_modes": false, "highest_frequency_cm-1": 793, "optical_frequencies_at_gamma_cm-1": [116, 116, 131, 180, 180, 182, 215, 215, 233, 262, 289, 291, 291, 300, 300, 306, 325, 325, 333, 352, 353, 353, 370, 370, 400, 401, 420, 420, 425, 449, 449, 483, 498, 498, 530, 535, 535, 550, 563, 563, 585, 626, 629, 633, 654, 654, 674, 701, 725, 761, 792], "frequencies_at_zone_boundary_cm-1": {"Z": [67, 67, 84, 84, 154, 154, 171, 171, 179, 179, 235, 235, 257, 257, 273, 273, 302, 302, 317, 317, 331, 331, 357, 357, 368, 368, 391, 391, 404, 404, 416, 416, 477, 477, 482, 482, 528, 528, 540, 540, 570, 570, 604, 604, 628, 628, 653, 653, 692, 692, 708, 708, 781, 781], "A": [101, 101, 124, 124, 181, 181, 185, 191, 233, 233, 257, 257, 259, 260, 263, 267, 277, 277, 283, 283, 304, 309, 323, 330, 366, 366, 397, 397, 406, 407, 441, 441, 485, 492, 492, 500, 500, 511, 529, 535, 537, 537, 545, 551, 580, 580, 665, 665, 712, 715, 722, 734, 774, 783], "M": [102, 102, 120, 120, 149, 149, 210, 210, 214, 214, 235, 235, 259, 259, 275, 275, 297, 297, 306, 306, 310, 310, 327, 327, 374, 374, 387, 387, 396, 396, 443, 443, 471, 471, 500, 500, 511, 511, 530, 530, 547, 547, 550, 550, 571, 571, 665, 665, 714, 714, 729, 729, 778, 778], "X": [132, 132, 150, 150, 179, 179, 187, 187, 206, 206, 235, 235, 244, 244, 268, 268, 295, 295, 315, 315, 334, 334, 346, 346, 360, 360, 386, 386, 423, 423, 433, 433, 485, 485, 489, 489, 518, 518, 537, 537, 561, 561, 590, 590, 626, 626, 654, 654, 698, 698, 730, 730, 787, 787], "R": [142, 142, 153, 153, 170, 170, 187, 187, 215, 215, 227, 227, 263, 263, 282, 282, 290, 290, 300, 300, 311, 311, 337, 337, 365, 365, 386, 386, 421, 421, 443, 443, 489, 489, 496, 496, 516, 516, 538, 538, 559, 559, 590, 590, 633, 633, 650, 650, 684, 684, 752, 752, 774, 774]}, "dispersion_cm-1": {"(ζ, 0, 0)": {"ζ = 0": [0, 0, 0, 116, 117, 131, 180, 182, 183, 215, 229, 233, 262, 289, 291, 292, 300, 306, 318, 325, 333, 336, 352, 353, 361, 370, 400, 401, 414, 420, 425, 428, 449, 451, 483, 498, 529, 530, 535, 535, 550, 563, 585, 591, 626, 629, 633, 654, 674, 701, 725, 741, 761, 792], "ζ = 1/4*": [78, 107, 120, 129, 143, 159, 167, 193, 199, 207, 216, 235, 256, 264, 280, 288, 289, 309, 313, 330, 334, 342, 347, 354, 357, 369, 379, 397, 414, 421, 432, 443, 457, 466, 486, 504, 514, 530, 532, 543, 546, 563, 594, 597, 603, 634, 643, 667, 680, 701, 721, 744, 768, 793], "ζ = 1/2": [132, 132, 150, 150, 179, 179, 187, 187, 206, 206, 235, 235, 244, 244, 268, 268, 295, 295, 315, 315, 334, 334, 346, 346, 360, 360, 386, 386, 423, 423, 433, 433, 485, 485, 489, 489, 518, 518, 537, 537, 561, 561, 590, 590, 626, 626, 654, 654, 698, 698, 730, 730, 787, 787]}, "(ζ, ζ, 0)": {"ζ = 0": [0, 0, 0, 116, 117, 131, 180, 182, 183, 215, 229, 233, 262, 289, 291, 292, 300, 306, 318, 325, 333, 336, 352, 353, 361, 370, 400, 401, 414, 420, 425, 428, 449, 451, 483, 498, 529, 530, 535, 535, 550, 563, 585, 591, 626, 629, 633, 654, 674, 701, 725, 741, 761, 792], "ζ = 1/4*": [83, 104, 117, 146, 155, 180, 194, 204, 204, 207, 222, 237, 245, 254, 258, 289, 295, 309, 315, 317, 325, 327, 338, 359, 360, 365, 382, 382, 410, 421, 441, 444, 466, 475, 481, 507, 510, 523, 527, 543, 546, 564, 569, 578, 608, 627, 655, 659, 686, 695, 726, 751, 773, 791], "ζ = 1/2": [102, 102, 120, 120, 149, 149, 210, 210, 214, 214, 235, 235, 259, 259, 275, 275, 297, 297, 306, 306, 310, 310, 327, 327, 374, 374, 387, 387, 396, 396, 443, 443, 471, 471, 500, 500, 511, 511, 530, 530, 547, 547, 550, 550, 571, 571, 665, 665, 714, 714, 729, 729, 778, 778]}, "(0, 0, ζ)": {"ζ = 0": [0, 0, 0, 116, 116, 131, 180, 180, 182, 215, 215, 233, 262, 289, 291, 291, 300, 300, 310, 325, 325, 333, 352, 353, 353, 370, 370, 400, 401, 420, 420, 425, 449, 449, 498, 498, 530, 535, 535, 549, 563, 563, 585, 622, 626, 633, 654, 654, 670, 674, 701, 725, 762, 792], "ζ = 1/4*": [39, 39, 81, 105, 105, 143, 179, 179, 189, 206, 224, 224, 254, 282, 282, 286, 291, 301, 301, 329, 329, 341, 355, 355, 363, 368, 368, 401, 407, 411, 411, 423, 461, 461, 493, 493, 531, 531, 533, 546, 567, 567, 592, 616, 624, 632, 653, 653, 680, 683, 705, 718, 769, 789], "ζ = 1/2": [67, 67, 84, 84, 154, 154, 171, 171, 179, 179, 235, 235, 257, 257, 273, 273, 302, 302, 317, 317, 331, 331, 357, 357, 368, 368, 391, 391, 404, 404, 416, 416, 477, 477, 482, 482, 528, 528, 540, 540, 570, 570, 604, 604, 628, 628, 653, 653, 692, 692, 708, 708, 781, 781]}}, "density_of_states": {"bin_width_cm-1": 40, "percent_of_modes": [0, 1, 3, 5, 7, 6, 6, 9, 8, 6, 6, 4, 8, 7, 6, 3, 4, 4, 3, 4]}, "mean_frequency_cm-1": 410, "mean_frequency_by_element_cm-1": {"Mn": 326, "Cr": 323, "Sn": 208, "O": 473}, "debye_temperature_of_the_mean_frequency_K": 787, "widest_gap_cm-1": 8, "branch_groups": [{"branches": 52, "range_cm-1": [0, 753], "kinetic_energy_percent": {"O": 66, "Cr": 11, "Mn": 11, "Sn": 11}}, {"branches": 2, "range_cm-1": [761, 793], "kinetic_energy_percent": {"O": 96}}], "zero_point_energy_meV_per_atom": 76.3, "vibrational_free_energy_meV_per_atom": {"50 K": 76, "100 K": 76, "200 K": 70, "298 K": 57, "600 K": -14, "1000 K": -164}, "vibrational_entropy_J_per_K_mol_atoms": {"50 K": 0.4, "100 K": 2.6, "200 K": 8.9, "298 K": 15.2, "600 K": 29.6, "1000 K": 41.6}, "isochoric_heat_capacity_J_per_K_mol_atoms": {"50 K": 1.3, "100 K": 5.4, "200 K": 13.3, "298 K": 17.9, "600 K": 22.7, "1000 K": 24.1}, "isochoric_specific_heat_at_298_K_J_per_g_K": 0.5, "mean_on_site_force_constant_N_per_m": {"Mn": 402, "Cr": 374, "Sn": 413, "O": 240}, "rms_displacement_along_one_axis_at_298_K_Å": {"Mn": 0.051, "Cr": 0.054, "Sn": 0.054, "O": 0.069}, "rms_displacement_along_one_axis_at_0_K_Å": {"Mn": 0.034, "Cr": 0.035, "Sn": 0.03, "O": 0.052}, "rms_displacement_by_axis_at_298_K_Å": {"Mn": {"c": 0.049, "perpendicular to c": 0.053}, "Cr": {"c": 0.049, "perpendicular to c": 0.056}, "Sn": {"c": 0.049, "perpendicular to c": 0.056}, "O": {"c": 0.062, "perpendicular to c": 0.073}}}, "structure": {"cell": {"a": 4.521, "c": 9.03}, "sites": [["Mn", "2a", 0, 0, 0], ["Cr", "2a", 0, 0, 0.3326], ["Sn", "2a", 0, 0, 0.6639], ["O", "4c", 0.1832, 0.1832, 0.1637], ["O", "4c", 0.2037, 0.2037, 0.49], ["O", "4c", 0.2033, 0.2033, 0.8399]], "relaxed_in": "r²SCAN+U (U = 1.7 eV on Mn and 1 eV on Cr)", "starting_structure": "a calculated one from the Alexandria database"}, "ground_state": {"method": "r²SCAN+U", "program": "dft", "energy_above_hull_meV_per_atom": 67, "magnetic_order": "antiferromagnetic"}, "notes_on_the_results": {"notes": ["The optical frequencies at Γ are without the shift of the longitudinal modes, which takes none above the highest.", "The zone's boundary is listed only where a wave doubles the cell. The softest mode there has 49% of its kinetic energy on Sn, 21% on O, 15% on Cr and 14% on Mn, and moves the atoms mostly perpendicular to c. Sn moves furthest.", "The forces are those of its calculated antiferromagnetic order at 0 K."]}, "run_times": {"this_property": ["r²SCAN+U single point, 61 runs (spin-polarised): from 36 s (36 atoms, 256 k-points) to 8.0 min (72 atoms, 128 k-points) on 16 vCPUs (AMD EPYC), summing to 3.8 h.", "r²SCAN+U single point, 13 runs (72 atoms, 128 k-points, spin-polarised): 4.6 to 5.8 min each on 32 vCPUs (AMD EPYC), summing to 69 min.", "PBEsol+U single point, 2 runs (36 atoms, 32 k-points, spin-polarised): 26 to 28 s each on 4 vCPUs (AMD EPYC).", "PBEsol+U single point, 2 runs (36 atoms, spin-polarised): 19 s (100 k-points) and 21 s (128 k-points) on 16 vCPUs (AMD EPYC).", "PBEsol+U search for the lowest filling of the orbitals (36 atoms, 9 k-points, spin-polarised, light settings): 1.8 min on 4 vCPUs (AMD EPYC).", "PBEsol+U relaxation (36 atoms, 75 k-points, spin-polarised, 5 steps): 32 s on 16 vCPUs (AMD EPYC).", "PBEsol+U single point with band energies, 2 runs (36 atoms, 100 k-points, spin-polarised): 19 s (bands at 7 k-points) and 34 s (bands at 38 k-points) on 16 vCPUs (AMD EPYC).", "PBEsol+U DFPT permittivity and Born charges with their ground state (36 atoms, 100 k-points, further k-points of its own for the field's response, spin-polarised): 81 s on 16 vCPUs (AMD EPYC).", "phonopy, phonon spectrum and thermal properties from given force constants (18 atoms): 2 s on 4 vCPUs (AMD EPYC).", "phonopy, phonon density of states from given force constants (18 atoms): 2 s on 4 vCPUs (AMD EPYC).", "phonopy, phonon dispersion from given force constants (18 atoms): 1 s on 4 vCPUs (AMD EPYC).", "Together these used 98 vCPU-hours."]}}